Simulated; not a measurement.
{"title": "The resistivity that dilute C adds to Al3Zr (L12)", "method": "Plane-wave PAW DFT in our DFT code, at 570 eV with a Fermi–Dirac smearing of 0.1 eV. In a small cell of 64 sites, r²SCAN relaxed each defect from one or more shaken starts with no symmetry, and the lowest end was searched for lower electronic and magnetic states in each functional but LAK, which is run without spin, and only where r²SCAN finds no moment. A moment that gains under 0.01 eV is dropped. That form, and up to two within 0.2 eV of it, were then relaxed with their symmetry held in a large cell of 216 sites at the crystal's own lattice, which chose between them. The resistivity is that of a lone defect in the infinite metal, to all orders in the large cell's self-consistent potential (on 3×3×3 k-points), and is averaged over its equivalent sites and orientations. One at.% is one defect for each 100 of the crystal's atoms. PBEsol, RPBE and LAK take the same structure, scaled to their own volume of the crystal. It's the cold, dilute limit, with no phonons, clusters or Kondo effect, and with no spin–orbit coupling unless that is named.", "our tests": "In our r²SCAN tests on about ten symmetric defects in six good metals, a denser mesh or a smearing of 0.04 eV changed the resistivity by at most 2%, and a cell of half the size by at most 4% (or 5% for one very weak scatterer). On 28 impurities' places, about twice as many fresh starts of the same kinds found nothing lower by more than about 0.01 eV, but other kinds of start often did. The functionals' spread is no bound on the error. Every guest between the sites also had a separate search, which began with it in a host atom's place. That found a lower form for about one in twelve, all in compounds, and their records give that form or tell of it. About half of all the guests between the sites also had a wider search in VASP, which led to a form lower than ours for about 4% of them, so some of the rest probably have one too. Where H, B, C, N, O, F, P, S, Cl or Ar stands for a host atom, it was also searched from farther off that site. That found a lower form or pair at about one site in five, as their records say. Other guests had that search only in a few roomy hosts. About 600 of the searched sites also had a wider search in VASP, which led to a still lower form or pair at about 4% of them, so some of the rest probably have one too.", "lab check": "This method passed its lab check on elemental metals. The main method differed from the measured residual resistivities of 67 solutes and vacancies, in 12 elemental metals, by 30% on average, where our limit for passing is 35%. The 6 vacancies were off by a factor of 1.6 on average (5 too high), and the 12 solutes in cobalt by a factor of 1.6 on average (11 too low). The worst was a magnetic solute, too low by a factor of 4.9 in r²SCAN, but within a quarter in three other functionals. The main method differed from 6 less certain values, among them Ru's only two, by a factor of 2.3 on average. We found no measurement for Rh, Ir or a compound.", "host": {"formula": "Al3Zr", "structure": "L12", "space group": "Pm-3m (221)", "a, b and c in r²SCAN, Å": [4.087, 4.087, 4.087]}, "defects": [{"defect": "C between the sites", "the added resistivity in the dilute limit, in µΩ·cm per at.%, as a mean over directions": {"r²SCAN": 10.4, "PBEsol": 10.1, "RPBE": 10.0, "LAK": 10.3}, "the methods' range, as % of their mean": 4, "that resistivity from the small cell, in r²SCAN": {"relaxed": 10.3}, "the relaxed defect, in r²SCAN": {"nearest atoms' distances from it, Å (and those of their sites in the perfect crystal)": ["4 Al at 2.02 (2.04)", "2 Zr at 2.22 (2.04)"], "largest move of a host atom, Å": 0.17, "swelling of the crystal at a fixed number of sites, Å³, from the stress": 9.2, "Bader charge, e": -3.3, "host atoms' median Bader charges, e": {"Zr": 0.79, "Al": -0.26}}, "search": {"starts": 7, "of which ended in this form": 2, "next lowest ends, in r²SCAN": [{"eV higher, in the small cell": 1.08, "nearest atoms": {"Al": 4}, "shortest distance, Å": 1.88}]}}, {"defect": "C beside a vacancy on the Zr site", "the added resistivity in the dilute limit, in µΩ·cm per at.%, as a mean over directions": {"r²SCAN": 19.0, "PBEsol": 18.2, "RPBE": 18.3, "LAK": 19.2}, "the methods' range, as % of their mean": 5, "that resistivity from the small cell, in r²SCAN": {"relaxed": 18.7, "with the host's atoms left on their sites": 18.4}, "the relaxed defect, in r²SCAN": {"nearest atoms' distances from it, Å (and those of their sites in the perfect crystal)": ["4 Al at 1.98 (2.05)", "1 Zr at 2.33 (2.21)"], "largest move of a host atom, Å": 0.14, "distance from the site's middle, Å": 1.88, "swelling of the crystal at a fixed number of sites, Å³, from the stress": -1.9, "Bader charge, e": -3.23, "host atoms' median Bader charges, e": {"Zr": 0.79, "Al": -0.26}}, "search": {"starts": 6, "of which ended in this form": 4, "next lowest ends, in r²SCAN": [{"eV higher, in the small cell": 1.14, "nearest atoms": {"Al": 5, "Zr": 1}, "shortest distance, Å": 2.04}]}}, {"defect": "C bound to a vacancy on the Al site", "the added resistivity in the dilute limit, in µΩ·cm per at.%, as a mean over directions": {"r²SCAN": 13.1, "PBEsol": 12.5, "RPBE": 12.7, "LAK": 13.4}, "the methods' range, as % of their mean": 7, "that resistivity from the small cell, in r²SCAN": {"relaxed": 13.3, "with the host's atoms left on their sites": 14.3}, "the relaxed defect, in r²SCAN": {"nearest atoms' distances from it, Å (and those of their sites in the perfect crystal)": ["2 Al at 1.97 (2.04)", "1 Al at 2.01 (1.98)", "2 Zr at 2.18 (2.04)"], "largest move of a host atom, Å": 0.14, "distance from the site's middle, Å": 2.11, "swelling of the crystal at a fixed number of sites, Å³, from the stress": 6.4, "Bader charge, e": -2.87, "host atoms' median Bader charges, e": {"Zr": 0.79, "Al": -0.27}}, "search": {"starts": 9, "of which ended in this form": 2, "next lowest ends, in r²SCAN": [{"eV higher, in the small cell": 0.72, "nearest atoms": {"Al": 3, "Zr": 3}, "shortest distance, Å": 1.98}, {"eV higher, in the small cell": 1.12, "nearest atoms": {"Al": 3, "Zr": 2}, "shortest distance, Å": 1.97}]}}], "where it sits": {"about": "Each place's energy over the lowest one's, in eV, with any host atom that it replaces returned to the crystal. Vibrations are left out, and this doesn't say how much dissolves. The energies depend on the host's chemical potentials, and are given at the two outer bounds, where one of its own point defects costs nothing. A compound that forms a second phase first can stop an eV or more short of either. A functional is left out if those defects lack it, or if in it they would form by themselves. A place that is lowest at both bounds is lowest at any composition, and otherwise these don't settle it.", "at the bound that is rich in Al": {"between the sites": {"r²SCAN": 0.0, "PBEsol": 0.0, "RPBE": 0.0}, "beside a vacancy on the Zr site": {"r²SCAN": 0.02, "PBEsol": 0.08, "RPBE": 0.06}, "bound to a vacancy on the Al site": {"r²SCAN": 0.73, "PBEsol": 0.86, "RPBE": 0.59}}, "at the bound that is rich in Zr": {"between the sites": {"r²SCAN": 0.0, "PBEsol": 0.0, "RPBE": 0.0}, "beside a vacancy on the Zr site": {"r²SCAN": 1.38, "PBEsol": 1.43, "RPBE": 1.17}, "bound to a vacancy on the Al site": {"r²SCAN": 0.28, "PBEsol": 0.41, "RPBE": 0.22}}, "halfway between those": {"between the sites": {"r²SCAN": 0.0, "PBEsol": 0.0, "RPBE": 0.0}, "beside a vacancy on the Zr site": {"r²SCAN": 0.7, "PBEsol": 0.76, "RPBE": 0.61}, "bound to a vacancy on the Al site": {"r²SCAN": 0.5, "PBEsol": 0.64, "RPBE": 0.4}}}, "series": ["The resistivity of C between the sites in conductors for wiring", "The resistivity of foreign atoms between the sites of Al3Zr (L12)", "The resistivity of C in place of an atom in conductors for wiring", "The resistivity of foreign atoms on the Zr site of Al3Zr (L12)", "The resistivity of foreign atoms on the Al site of Al3Zr (L12)"], "structures, in r²SCAN": {"crystal": {"primitive vectors, Å": [[4.0868, 0.0, 0.0], [0.0, 4.0868, 0.0], [0.0, 0.0, 4.0868]], "atoms, Å": ["Zr 0 0 0", "Al 0 2.0434 2.0434", "Al 2.0434 0 2.0434", "Al 2.0434 2.0434 0"], "supercell, in primitive vectors": [[3, 0, 3], [0, 3, 3], [0, -3, 3]]}, "C between the sites": {"place in the crystal, Å": [0.0, 0.0, 2.043], "nearest atoms, from there": ["C 0 0 0", "Al 0 2.023 0", "Al 2.023 0 0", "Al 0 -2.023 0", "Al -2.023 0 0", "Zr 0 0 -2.218", "Zr 0 0 2.218", "Al 2.049 -2.049 2.083", "Al 2.049 2.049 -2.083", "Al 2.049 2.049 2.083", "Al 2.049 -2.049 -2.083", "Al -2.049 -2.049 -2.083", "Al -2.049 -2.049 2.083", "Al -2.049 2.049 -2.083", "Al -2.049 2.049 2.083", "Al 2.045 4.058 0", "Al 2.045 -4.058 0", "Al 4.058 2.045 0", "Al 4.058 -2.045 0", "Al -4.058 -2.045 0", "Al -2.045 -4.058 0", "Al -4.058 2.045 0", "Al -2.045 4.058 0"]}, "C beside a vacancy on the Zr site": {"place in the crystal, Å": [0.0, 0.0, 0.0], "nearest atoms, from there": ["C 0 1.875 0", "Al 0 1.921 1.976", "Al 1.976 1.921 0", "Al 0 1.921 -1.976", "Al -1.976 1.921 0", "Al 0 -1.981 -1.986", "Al 0 -1.981 1.986", "Al 1.986 -1.981 0", "Al -1.986 -1.981 0", "Al 2.023 -0.048 2.023", "Al 2.023 -0.048 -2.023", "Al -2.023 -0.048 -2.023", "Al -2.023 -0.048 2.023", "Zr 0 -4.087 0", "Zr 0 -0.007 4.101", "Zr 0 -0.007 -4.101", "Zr 4.101 -0.007 0", "Zr -4.101 -0.007 0", "Zr 0 4.206 0", "Al 2.038 2.024 4.053", "Al 2.038 2.024 -4.053", "Al 4.053 2.024 -2.038", "Al 4.053 2.024 2.038", "Al -4.053 2.024 -2.038", "Al -2.038 2.024 -4.053", "Al -4.053 2.024 2.038", "Al -2.038 2.024 4.053"]}, "C bound to a vacancy on the Al site": {"place in the crystal, Å": [0.0, 2.043, 2.043], "nearest atoms, from there": ["C 0 -2.112 0", "Al 1.962 -1.925 0", "Al -1.962 -1.925 0", "Al 2.003 1.971 0", "Al -2.003 1.971 0", "Al 2.018 0.016 -2.092", "Al 2.018 0.016 2.092", "Al -2.018 0.016 -2.092", "Al -2.018 0.016 2.092", "Zr 0 2.053 -2.075", "Zr 0 2.053 2.075", "Zr 0 -2.075 -2.176", "Zr 0 -2.075 2.176", "Al 0 4.04 0", "Al 4.086 0.016 0", "Al -4.086 0.016 0", "Al 0 0.016 4.118", "Al 0 0.016 -4.118", "Al 0 -4.118 0", "Zr 4.055 -2.036 2.031", "Zr 4.055 -2.036 -2.031", "Zr -4.055 -2.036 -2.031", "Zr -4.055 -2.036 2.031", "Al 2.042 4.078 -2.036", "Al 2.042 4.078 2.036", "Al -2.042 4.078 -2.036", "Al -2.042 4.078 2.036"]}}, "run_times": ["r²SCAN relaxation of the perfect crystal in our DFT code (4 atoms): 8 s on 8 vCPUs (AMD EPYC).", "r²SCAN relaxations from several starts, without symmetry, in our DFT code, 3 runs (64 to 65 atoms): 909 to 1,802 s each on 16 vCPUs (AMD EPYC, Intel Xeon, Intel Xeon 6975P-C).", "r²SCAN search for lower electronic states in our DFT code, 3 runs (64 to 65 atoms): 206 to 389 s each on 16 vCPUs (AMD EPYC 9755, Intel Xeon).", "PBEsol stresses of the perfect crystal, for its volume, in our DFT code (4 atoms): 16 s on 8 vCPUs (AMD EPYC).", "PBEsol search for lower electronic states in our DFT code, 3 runs (64 to 65 atoms): 93 to 228 s each on 16 vCPUs (Intel Xeon, Intel Xeon 6975P-C).", "RPBE stresses of the perfect crystal, for its volume, in our DFT code (4 atoms): 15 s on 8 vCPUs (AMD EPYC).", "RPBE search for lower electronic states in our DFT code, 3 runs (64 to 65 atoms): 104 to 232 s each on 16 vCPUs (Intel Xeon, Intel Xeon 6975P-C).", "r²SCAN relaxation in our DFT code, 3 runs (216 to 217 atoms): 298 to 409 s each on 16 vCPUs (AMD EPYC 9755, Intel Xeon).", "r²SCAN residual resistivity in our DFT code, 8 runs (64 to 217 atoms): 54 to 735 s each on 16 vCPUs (AMD EPYC 9755, Intel Xeon 6975P-C).", "PBEsol residual resistivity in our DFT code, 3 runs (216 to 217 atoms): 310 to 501 s each on 16 vCPUs (Intel Xeon, Intel Xeon 6975P-C).", "RPBE residual resistivity in our DFT code, 3 runs (216 to 217 atoms): 146 to 418 s each on 16 vCPUs (AMD EPYC, Intel Xeon 6975P-C).", "LAK stresses of the perfect crystal, for its volume, in our DFT code (4 atoms): 13 s on 8 vCPUs (AMD EPYC).", "LAK residual resistivity in our DFT code, 3 runs (216 to 217 atoms): 505 to 844 s each on 16 vCPUs (AMD EPYC 9755, Intel Xeon).", "r²SCAN single point on the perfect supercell in our DFT code, 2 runs (64 to 216 atoms): 10 to 36 s each on 16 vCPUs (AMD EPYC, Intel Xeon Platinum 8488C).", "PBEsol single point on the perfect supercell in our DFT code (216 atoms): 21 s on 16 vCPUs (AMD EPYC).", "RPBE single point on the perfect supercell in our DFT code (216 atoms): 40 s on 16 vCPUs (Intel Xeon).", "r²SCAN stresses of the perfect crystal, for its volume, in our DFT code (4 atoms): 11 s on 8 vCPUs (AMD EPYC)."]}